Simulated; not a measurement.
{"series": "On α-AlF₃(01-12) at its fivefold site, one Al atom takes 3 of an anionic ligand in exchange for the surface's halide", "what_changes": "the ligand", "about": "These values are gathered from the members' own records, and the series may have further members that aren't given here. A pair of members is compared in the methods that have both. The methods disagree on it if two put it in opposite orders, each by more than any stated margin, and it's otherwise too close to tell if one is within that margin. Signs are counted likewise. A percentage is null where the mean size is within the margin. Agreement between methods doesn't show that they're right.", "quantities": [{"quantity": "the energy to take up the last ligand from its acid, in eV", "methods_and_checks": ["A model of a step in thermal atomic layer etching. Materials and reagents are varied systematically, so this pair needn't be a known or workable etch. Each value is the energy of its equation's right side less the left, so a large positive one is a very unfavourable step. What isn't in square brackets is a gas. Each gas is the one written molecule, though some would condense or form dimers, as those of Al and Ga do strongly. Plane-wave PAW DFT, with no zero-point terms. Learned potentials proposed the structures, r²SCAN+rVV10 converged them, and any other method is a single point on those. RPBE has no dispersion term, so can put a state that dispersion binds, as it does a large adsorbed molecule, far too high. This sort missed our check against the temperatures at which chlorosilanes and TiCl₄ begin to etch fluoride powders, which tests only an order. Over 17 cases, the energy of an atom's whole removal from one flat face in r²SCAN+rVV10 put 28 of 38 like pairs (74%) in the measured order, where the mark was 75% and chance gives 50%. Those cases rest on seven slabs, and no other ligand or sort of surface was tested. With two or more ligands on the atom, one search alone can miss a far lower form. "], "members": [{"member": "Br", "note": "[Al with 2 Br] + HBr → [Al with 3 Br] + HF. With 3 Br, the Al atom has moved 2.8 Å from its site, and is already partly removed. By a learned potential, the surface with 3 Br on its Al atom and 3 F fewer is metastable by about 1.9 eV.", "r²SCAN+rVV10": 1.92, "HSE06-D3(BJ)": 1.49, "rev-vdW-DF2": 1.55, "RPBE": 0.71, "ωB97M-V": 1.82}, {"member": "CF₃COO", "note": "[Al with 2 CF₃COO] + CF₃COOH → [Al with 3 CF₃COO] + HF. By a learned potential, the surface with 3 CF₃COO on its Al atom and 3 F fewer is metastable by about 2.3 eV.", "r²SCAN+rVV10": 0.94, "HSE06-D3(BJ)": 0.93, "rev-vdW-DF2": 0.95, "RPBE": 1.23, "ωB97M-V": 0.95}, {"member": "CH₃", "note": "[Al with 2 CH₃] + CH₄ → [Al with 3 CH₃] + HF. With 2 CH₃, a form with a ligand on a neighbouring atom may lie lower. With 2 CH₃, a ligand is mainly bonded to a neighbouring Al atom. With 3 CH₃, the Al atom has moved 3.7 Å from its site, and is already partly removed. By a learned potential, the surface with 3 CH₃ on its Al atom and 3 F fewer is metastable by about 1.7 eV.", "r²SCAN+rVV10": 3.05, "HSE06-D3(BJ)": 2.8, "rev-vdW-DF2": 2.8, "RPBE": 2.57, "ωB97M-V": 3.02}, {"member": "CH₃COO", "note": "[Al with 2 CH₃COO] + CH₃COOH → [Al with 3 CH₃COO] + HF. With 3 CH₃COO, 1 of the surface's own F has gone to a new site, and that state's energy includes this, on which the methods can differ much. By a learned potential, the surface with 3 CH₃COO on its Al atom and 3 F fewer is metastable by about 1.9 eV.", "r²SCAN+rVV10": 0.78, "HSE06-D3(BJ)": 0.86, "rev-vdW-DF2": 0.91, "RPBE": 1.75, "ωB97M-V": 0.72}, {"member": "Cl", "note": "[Al with 2 Cl] + HCl → [Al with 3 Cl] + HF. With 3 Cl, 1 Cl lies under the surface, and no way there was calculated. So that state's energy isn't that of binding on top. By a learned potential, the surface with 3 Cl on its Al atom and 3 F fewer is metastable by about 1.4 eV.", "r²SCAN+rVV10": 1.58, "rev-vdW-DF2": 1.46, "ωB97M-V": 1.49}, {"member": "C₂H₅", "note": "No reliable value was found."}, {"member": "H", "note": "[Al with 2 H] + H₂ → [Al with 3 H] + HF. With 2 H, a form with a ligand on a neighbouring atom may lie lower. With 2 H, 1 H lies under the surface, and no way there was calculated. So that state's energy isn't that of binding on top. With 3 H, a form with a ligand on a neighbouring atom may lie lower. With 3 H, 1 H lies under the surface, and no way there was calculated. So that state's energy isn't that of binding on top.", "r²SCAN+rVV10": 2.38, "HSE06-D3(BJ)": 2.1, "rev-vdW-DF2": 2.17, "RPBE": 1.86, "ωB97M-V": 2.3}, {"member": "HCOO", "note": "[Al with 2 HCOO] + HCOOH → [Al with 3 HCOO] + HF. With 3 HCOO, 1 of the surface's own F has gone to a new site, and that state's energy includes this, on which the methods can differ much. By a learned potential, the surface with 3 HCOO on its Al atom and 3 F fewer is metastable by about 2.1 eV.", "r²SCAN+rVV10": 0.67, "HSE06-D3(BJ)": 0.74, "rev-vdW-DF2": 0.78, "ωB97M-V": 0.63}, {"member": "I", "note": "No reliable value was found."}, {"member": "Me₂amd", "note": "[Al with 2 Me₂amd] + H(Me₂amd) → [Al with 3 Me₂amd] + HF. With 3 Me₂amd, the Al atom has moved 2.1 Å from its site, and is already partly removed. Me₂amd is N,N'-dimethylacetamidinate. By a learned potential, the surface with 2 Me₂amd on its Al atom and 2 F fewer is metastable by about 2.5 eV.", "r²SCAN+rVV10": 1.1, "HSE06-D3(BJ)": 0.91, "rev-vdW-DF2": 0.88, "ωB97M-V": 1.04}, {"member": "NH₂", "note": "[Al with 2 NH₂] + NH₃ → [Al with 3 NH₂] + HF. By a learned potential, the surface with 3 NH₂ on its Al atom and 3 F fewer is metastable by about 0.4 eV.", "r²SCAN+rVV10": 1.46, "HSE06-D3(BJ)": 1.29, "rev-vdW-DF2": 1.41, "RPBE": 1.67, "ωB97M-V": 1.39}, {"member": "NMe₂", "note": "[Al with 2 NMe₂] + HNMe₂ → [Al with 3 NMe₂] + HF. With 3 NMe₂, the Al atom has moved 3.5 Å from its site, and is already partly removed. NMe₂ is dimethylamide. By a learned potential, the surface with 2 NMe₂ on its Al atom and 2 F fewer is metastable by about 2.0 eV.", "r²SCAN+rVV10": 1.57, "HSE06-D3(BJ)": 1.25, "rev-vdW-DF2": 1.28, "ωB97M-V": 1.45}, {"member": "OH", "note": "[Al with 2 OH] + H₂O → [Al with 3 OH] + HF.", "r²SCAN+rVV10": 0.46, "HSE06-D3(BJ)": 0.42, "rev-vdW-DF2": 0.43, "RPBE": 0.58, "ωB97M-V": 0.43}, {"member": "OiPr", "note": "[Al with 2 OiPr] + iPrOH → [Al with 3 OiPr] + HF. With 2 OiPr, 1 of the surface's own F has gone to a new site, and that state's energy includes this, on which the methods can differ much. With 3 OiPr, the Al atom has moved 3.3 Å from its site, and is already partly removed. OiPr is isopropoxide. By a learned potential, the surface with 3 OiPr on its Al atom and 3 F fewer is metastable by about 1.1 eV.", "r²SCAN+rVV10": 0.89, "HSE06-D3(BJ)": 0.74, "rev-vdW-DF2": 0.72, "RPBE": 0.94, "ωB97M-V": 0.8}, {"member": "SCH₃", "note": "[Al with 2 SCH₃] + CH₃SH → [Al with 3 SCH₃] + HF. With 3 SCH₃, 1 of the surface's own F has gone to a new site, and that state's energy includes this, on which the methods can differ much. By a learned potential, the surface with 3 SCH₃ on its Al atom and 3 F fewer is metastable by about 1.8 eV.", "r²SCAN+rVV10": 2.1, "HSE06-D3(BJ)": 1.85, "rev-vdW-DF2": 1.87, "RPBE": 1.96, "ωB97M-V": 2.05}, {"member": "acac", "note": "[Al with 2 acac] + Hacac → [Al with 3 acac] + HF. With 3 acac, the Al atom has moved 2.3 Å from its site, and is already partly removed. acac is acetylacetonate. By a learned potential, the surface with 3 acac on its Al atom and 3 F fewer is metastable by about 2.1 eV. Its own record lists a doubt.", "r²SCAN+rVV10": 1.33, "HSE06-D3(BJ)": 1.16, "rev-vdW-DF2": 1.18, "RPBE": 1.46, "ωB97M-V": 1.23}, {"member": "acnac", "note": "[Al with 2 acnac] + Hacnac → [Al with 3 acnac] + HF. With 3 acnac, the Al atom has moved 5.3 Å from its site, and is already partly removed. acnac is 4-iminopent-2-en-2-olate. By a learned potential, the surface with 3 acnac on its Al atom and 3 F fewer is metastable by about 1.7 eV.", "r²SCAN+rVV10": 1.41, "rev-vdW-DF2": 1.24, "RPBE": 1.71, "ωB97M-V": 1.26}, {"member": "dmae", "note": "[Al with 2 dmae] + Hdmae → [Al with 3 dmae] + HF. With 2 dmae, 1 of the surface's own F has gone to a new site, and that state's energy includes this, on which the methods can differ much. With 3 dmae, 2 of the surface's own F have gone to new sites, and that state's energy includes this, on which the methods can differ much. dmae is 2-dimethylaminoethoxide. By a learned potential, the surface with 3 dmae on its Al atom and 3 F fewer is metastable by about 0.9 eV. Its own record lists a doubt.", "r²SCAN+rVV10": 0.32, "HSE06-D3(BJ)": 0.47, "rev-vdW-DF2": 0.53, "RPBE": 2.24, "ωB97M-V": 0.21}, {"member": "hfac", "note": "[Al with 2 hfac] + Hhfac → [Al with 3 hfac] + HF. hfac is hexafluoroacetylacetonate. By a learned potential, the surface with 3 hfac on its Al atom and 3 F fewer is metastable by about 3.6 eV.", "r²SCAN+rVV10": 0.99, "HSE06-D3(BJ)": 1.04, "rev-vdW-DF2": 0.92, "RPBE": 1.24, "ωB97M-V": 0.97}, {"member": "tfac", "note": "[Al with 2 tfac] + Htfac → [Al with 3 tfac] + HF. tfac is trifluoroacetylacetonate. By a learned potential, the surface with 3 tfac on its Al atom and 3 F fewer is metastable by about 2.5 eV.", "r²SCAN+rVV10": 1.16, "HSE06-D3(BJ)": 1.32, "rev-vdW-DF2": 1.2}]}, {"quantity": "the energy for the atom to leave with its ligands, in eV", "methods_and_checks": ["A model of a step in thermal atomic layer etching. Materials and reagents are varied systematically, so this pair needn't be a known or workable etch. Each value is the energy of its equation's right side less the left, so a large positive one is a very unfavourable step. What isn't in square brackets is a gas. Each gas is the one written molecule, though some would condense or form dimers, as those of Al and Ga do strongly. Plane-wave PAW DFT, with no zero-point terms. Learned potentials proposed the structures, r²SCAN+rVV10 converged them, and any other method is a single point on those. RPBE has no dispersion term, so can put a state that dispersion binds, as it does a large adsorbed molecule, far too high. This sort missed our check against the temperatures at which chlorosilanes and TiCl₄ begin to etch fluoride powders, which tests only an order. Over 17 cases, the energy of an atom's whole removal from one flat face in r²SCAN+rVV10 put 28 of 38 like pairs (74%) in the measured order, where the mark was 75% and chance gives 50%. Those cases rest on seven slabs, and no other ligand or sort of surface was tested. With two or more ligands on the atom, one search alone can miss a far lower form. "], "members": [{"member": "Br", "note": "[Al with 3 Br] → [vacancy] + AlBr₃. With 3 Br, the Al atom has moved 2.8 Å from its site, and is already partly removed. By a learned potential, the surface with 3 Br on its Al atom and 3 F fewer is metastable by about 1.9 eV. In r²SCAN+rVV10 the vacancy can heal by 0.7 eV.", "r²SCAN+rVV10": 2.82, "HSE06-D3(BJ)": 2.71, "rev-vdW-DF2": 2.32, "RPBE": 0.97, "ωB97M-V": 2.78}, {"member": "CF₃COO", "note": "[Al with 3 CF₃COO] → [vacancy] + Al(CF₃COO)₃. By a learned potential, the surface with 3 CF₃COO on its Al atom and 3 F fewer is metastable by about 2.3 eV. In r²SCAN+rVV10 the vacancy can heal by 0.7 eV.", "r²SCAN+rVV10": 5.52, "HSE06-D3(BJ)": 4.74, "rev-vdW-DF2": 4.46, "RPBE": 1.47, "ωB97M-V": 5.36}, {"member": "CH₃", "note": "[Al with 3 CH₃] → [vacancy] + Al(CH₃)₃. With 3 CH₃, the Al atom has moved 3.7 Å from its site, and is already partly removed. By a learned potential, the surface with 3 CH₃ on its Al atom and 3 F fewer is metastable by about 1.7 eV. In r²SCAN+rVV10 the vacancy can heal by 0.7 eV.", "r²SCAN+rVV10": 2.45, "HSE06-D3(BJ)": 2.23, "rev-vdW-DF2": 1.94, "RPBE": 0.51, "ωB97M-V": 2.29}, {"member": "CH₃COO", "note": "[Al with 3 CH₃COO] → [vacancy] + Al(CH₃COO)₃. With 3 CH₃COO, 1 of the surface's own F has gone to a new site, and that state's energy includes this, on which the methods can differ much. By a learned potential, the surface with 3 CH₃COO on its Al atom and 3 F fewer is metastable by about 1.9 eV. In r²SCAN+rVV10 the vacancy can heal by 0.7 eV.", "r²SCAN+rVV10": 5.8, "HSE06-D3(BJ)": 5.06, "rev-vdW-DF2": 4.7, "RPBE": 1.32, "ωB97M-V": 5.73}, {"member": "Cl", "note": "[Al with 3 Cl] → [vacancy] + AlCl₃. With 3 Cl, 1 Cl lies under the surface, and no way there was calculated. So that state's energy isn't that of binding on top. By a learned potential, the surface with 3 Cl on its Al atom and 3 F fewer is metastable by about 1.4 eV. In r²SCAN+rVV10 the vacancy can heal by 0.7 eV.", "r²SCAN+rVV10": 3.27, "HSE06-D3(BJ)": 2.98, "rev-vdW-DF2": 2.52, "ωB97M-V": 3.2}, {"member": "C₂H₅", "note": "[Al with 3 C₂H₅] → [vacancy] + Al(C₂H₅)₃. With 3 C₂H₅, the Al atom has moved 5.0 Å from its site, and is already partly removed. With 3 C₂H₅, a ligand is mainly bonded to a neighbouring Al atom. By a learned potential, the surface with 3 C₂H₅ on its Al atom and 3 F fewer is metastable by about 0.3 eV. In r²SCAN+rVV10 the vacancy can heal by 0.7 eV.", "r²SCAN+rVV10": 2.57, "HSE06-D3(BJ)": 2.45, "rev-vdW-DF2": 2.22, "RPBE": 1.0, "ωB97M-V": 2.52}, {"member": "H", "note": "[Al with 3 H] → [vacancy] + AlH₃. With 3 H, a form with a ligand on a neighbouring atom may lie lower. With 3 H, 1 H lies under the surface, and no way there was calculated. So that state's energy isn't that of binding on top. In r²SCAN+rVV10 the vacancy can heal by 0.7 eV.", "r²SCAN+rVV10": 3.92, "HSE06-D3(BJ)": 3.78, "rev-vdW-DF2": 3.41, "RPBE": 2.46, "ωB97M-V": 3.68}, {"member": "HCOO", "note": "[Al with 3 HCOO] → [vacancy] + Al(HCOO)₃. With 3 HCOO, 1 of the surface's own F has gone to a new site, and that state's energy includes this, on which the methods can differ much. By a learned potential, the surface with 3 HCOO on its Al atom and 3 F fewer is metastable by about 2.1 eV. In r²SCAN+rVV10 the vacancy can heal by 0.7 eV.", "r²SCAN+rVV10": 5.84, "HSE06-D3(BJ)": 5.14, "rev-vdW-DF2": 4.76, "ωB97M-V": 5.74}, {"member": "I", "note": "No reliable value was found."}, {"member": "Me₂amd", "note": "[Al with 3 Me₂amd] → [vacancy] + Al(Me₂amd)₃. With 3 Me₂amd, the Al atom has moved 2.1 Å from its site, and is already partly removed. By a learned potential, the surface with 3 Me₂amd on its Al atom and 3 F fewer is metastable by about 2.3 eV. In r²SCAN+rVV10 the vacancy can heal by 0.7 eV.", "r²SCAN+rVV10": 4.76, "HSE06-D3(BJ)": 4.09, "rev-vdW-DF2": 3.85, "RPBE": -0.11, "ωB97M-V": 4.81}, {"member": "NH₂", "note": "[Al with 3 NH₂] → [vacancy] + Al(NH₂)₃. By a learned potential, the surface with 3 NH₂ on its Al atom and 3 F fewer is metastable by about 0.4 eV. In r²SCAN+rVV10 the vacancy can heal by 0.7 eV.", "r²SCAN+rVV10": 5.81, "HSE06-D3(BJ)": 5.48, "rev-vdW-DF2": 4.98, "RPBE": 2.85, "ωB97M-V": 5.65}, {"member": "NMe₂", "note": "[Al with 3 NMe₂] → [vacancy] + Al(NMe₂)₃. With 3 NMe₂, the Al atom has moved 3.5 Å from its site, and is already partly removed. By a learned potential, the surface with 3 NMe₂ on its Al atom and 3 F fewer is metastable by about 1.6 eV. In r²SCAN+rVV10 the vacancy can heal by 0.7 eV.", "r²SCAN+rVV10": 4.47, "HSE06-D3(BJ)": 4.13, "rev-vdW-DF2": 3.75, "RPBE": 1.22, "ωB97M-V": 4.46}, {"member": "OH", "note": "[Al with 3 OH] → [vacancy] + Al(OH)₃. In r²SCAN+rVV10 the vacancy can heal by 0.7 eV.", "r²SCAN+rVV10": 6.38, "HSE06-D3(BJ)": 5.95, "rev-vdW-DF2": 5.5, "RPBE": 3.63, "ωB97M-V": 6.19}, {"member": "OiPr", "note": "[Al with 3 OiPr] → [vacancy] + Al(OiPr)₃. With 3 OiPr, the Al atom has moved 3.3 Å from its site, and is already partly removed. By a learned potential, the surface with 3 OiPr on its Al atom and 3 F fewer is metastable by about 1.1 eV. In r²SCAN+rVV10 the vacancy can heal by 0.7 eV.", "r²SCAN+rVV10": 5.36, "HSE06-D3(BJ)": 4.93, "rev-vdW-DF2": 4.58, "RPBE": 1.78, "ωB97M-V": 5.32}, {"member": "SCH₃", "note": "[Al with 3 SCH₃] → [vacancy] + Al(SCH₃)₃. With 3 SCH₃, 1 of the surface's own F has gone to a new site, and that state's energy includes this, on which the methods can differ much. By a learned potential, the surface with 3 SCH₃ on its Al atom and 3 F fewer is metastable by about 1.8 eV. In r²SCAN+rVV10 the vacancy can heal by 0.7 eV.", "r²SCAN+rVV10": 4.0, "HSE06-D3(BJ)": 3.77, "rev-vdW-DF2": 3.32, "RPBE": 0.86, "ωB97M-V": 3.9}, {"member": "acac", "note": "[Al with 3 acac] → [vacancy] + Al(acac)₃. With 3 acac, the Al atom has moved 2.3 Å from its site, and is already partly removed. By a learned potential, the surface with 3 acac on its Al atom and 3 F fewer is metastable by about 2.1 eV. In r²SCAN+rVV10 the vacancy can heal by 0.7 eV. Its own record lists a doubt.", "r²SCAN+rVV10": 4.14, "HSE06-D3(BJ)": 3.69, "rev-vdW-DF2": 3.26, "RPBE": -0.14, "ωB97M-V": 4.13}, {"member": "acnac", "note": "[Al with 3 acnac] → [vacancy] + Al(acnac)₃. With 3 acnac, the Al atom has moved 5.3 Å from its site, and is already partly removed. By a learned potential, the surface with 3 acnac on its Al atom and 3 F fewer is metastable by about 1.7 eV. In r²SCAN+rVV10 the vacancy can heal by 0.7 eV.", "r²SCAN+rVV10": 4.49, "HSE06-D3(BJ)": 4.11, "rev-vdW-DF2": 3.68, "RPBE": 0.07, "ωB97M-V": 4.57}, {"member": "dmae", "note": "[Al with 3 dmae] → [vacancy] + Al(dmae)₃. With 3 dmae, 2 of the surface's own F have gone to new sites, and that state's energy includes this, on which the methods can differ much. By a learned potential, the surface with 3 dmae on its Al atom and 3 F fewer is metastable by about 0.9 eV. In r²SCAN+rVV10 the vacancy can heal by 0.7 eV. Its own record lists a doubt.", "r²SCAN+rVV10": 6.73, "HSE06-D3(BJ)": 5.93, "rev-vdW-DF2": 5.41, "RPBE": 0.59, "ωB97M-V": 6.7}, {"member": "hfac", "note": "[Al with 3 hfac] → [vacancy] + Al(hfac)₃. By a learned potential, the surface with 3 hfac on its Al atom and 3 F fewer is metastable by about 3.6 eV. In r²SCAN+rVV10 the vacancy can heal by 0.7 eV.", "r²SCAN+rVV10": 3.52, "HSE06-D3(BJ)": 2.35, "rev-vdW-DF2": 2.26, "ωB97M-V": 3.27}, {"member": "tfac", "note": "[Al with 3 tfac] → [vacancy] + Al(tfac)₃. By a learned potential, the surface with 3 tfac on its Al atom and 3 F fewer is metastable by about 2.5 eV. In r²SCAN+rVV10 the vacancy can heal by 0.7 eV.", "r²SCAN+rVV10": 3.9, "HSE06-D3(BJ)": 2.99, "rev-vdW-DF2": 2.77, "ωB97M-V": 3.72}]}, {"quantity": "the energy of the whole removal from this site, in eV", "methods_and_checks": ["A model of a step in thermal atomic layer etching. Materials and reagents are varied systematically, so this pair needn't be a known or workable etch. Each value is the energy of its equation's right side less the left, so a large positive one is a very unfavourable step. What isn't in square brackets is a gas. Each gas is the one written molecule, though some would condense or form dimers, as those of Al and Ga do strongly. Plane-wave PAW DFT, with no zero-point terms. Learned potentials proposed the structures, r²SCAN+rVV10 converged them, and any other method is a single point on those. RPBE has no dispersion term, so can put a state that dispersion binds, as it does a large adsorbed molecule, far too high. This sort missed our check against the temperatures at which chlorosilanes and TiCl₄ begin to etch fluoride powders, which tests only an order. Over 17 cases, the energy of an atom's whole removal from one flat face in r²SCAN+rVV10 put 28 of 38 like pairs (74%) in the measured order, where the mark was 75% and chance gives 50%. Those cases rest on seven slabs, and no other ligand or sort of surface was tested. With two or more ligands on the atom, one search alone can miss a far lower form. "], "members": [{"member": "Br", "note": "[surface] + 3 HBr → [vacancy] + AlBr₃ + 3 HF. In r²SCAN+rVV10 the vacancy can heal by 0.7 eV.", "r²SCAN+rVV10": 6.36, "HSE06-D3(BJ)": 5.62, "rev-vdW-DF2": 5.49, "RPBE": 3.83, "ωB97M-V": 6.12}, {"member": "CF₃COO", "note": "[surface] + 3 CF₃COOH → [vacancy] + Al(CF₃COO)₃ + 3 HF. In r²SCAN+rVV10 the vacancy can heal by 0.7 eV.", "r²SCAN+rVV10": 5.62, "HSE06-D3(BJ)": 5.19, "rev-vdW-DF2": 4.88, "RPBE": 3.71, "ωB97M-V": 5.42}, {"member": "CH₃", "note": "[surface] + 3 CH₄ → [vacancy] + Al(CH₃)₃ + 3 HF. In r²SCAN+rVV10 the vacancy can heal by 0.7 eV.", "r²SCAN+rVV10": 11.67, "HSE06-D3(BJ)": 10.81, "rev-vdW-DF2": 10.49, "RPBE": 8.84, "ωB97M-V": 11.25}, {"member": "CH₃COO", "note": "[surface] + 3 CH₃COOH → [vacancy] + Al(CH₃COO)₃ + 3 HF. In r²SCAN+rVV10 the vacancy can heal by 0.7 eV.", "r²SCAN+rVV10": 5.25, "HSE06-D3(BJ)": 4.82, "rev-vdW-DF2": 4.53, "RPBE": 3.41, "ωB97M-V": 5.04}, {"member": "Cl", "note": "[surface] + 3 HCl → [vacancy] + AlCl₃ + 3 HF. In r²SCAN+rVV10 the vacancy can heal by 0.7 eV.", "r²SCAN+rVV10": 6.37, "HSE06-D3(BJ)": 5.7, "rev-vdW-DF2": 5.48, "RPBE": 3.85, "ωB97M-V": 6.12}, {"member": "C₂H₅", "note": "[surface] + 3 C₂H₆ → [vacancy] + Al(C₂H₅)₃ + 3 HF. In r²SCAN+rVV10 the vacancy can heal by 0.7 eV.", "r²SCAN+rVV10": 11.96, "HSE06-D3(BJ)": 11.1, "rev-vdW-DF2": 10.75, "RPBE": 9.23, "ωB97M-V": 11.54}, {"member": "H", "note": "[surface] + 3 H₂ → [vacancy] + AlH₃ + 3 HF. In r²SCAN+rVV10 the vacancy can heal by 0.7 eV.", "r²SCAN+rVV10": 11.04, "HSE06-D3(BJ)": 10.05, "rev-vdW-DF2": 9.87, "RPBE": 8.04, "ωB97M-V": 10.51}, {"member": "HCOO", "note": "[surface] + 3 HCOOH → [vacancy] + Al(HCOO)₃ + 3 HF. In r²SCAN+rVV10 the vacancy can heal by 0.7 eV.", "r²SCAN+rVV10": 5.49, "HSE06-D3(BJ)": 5.08, "rev-vdW-DF2": 4.77, "RPBE": 3.61, "ωB97M-V": 5.28}, {"member": "I", "note": "[surface] + 3 HI → [vacancy] + AlI₃ + 3 HF. In r²SCAN+rVV10 the vacancy can heal by 0.7 eV. Its own record lists a doubt.", "r²SCAN+rVV10": 6.65, "HSE06-D3(BJ)": 5.79, "rev-vdW-DF2": 5.77, "RPBE": 4.06, "ωB97M-V": 6.43}, {"member": "Me₂amd", "note": "[surface] + 3 H(Me₂amd) → [vacancy] + Al(Me₂amd)₃ + 3 HF. In r²SCAN+rVV10 the vacancy can heal by 0.7 eV.", "r²SCAN+rVV10": 6.63, "HSE06-D3(BJ)": 5.96, "rev-vdW-DF2": 5.68, "RPBE": 4.79, "ωB97M-V": 6.41}, {"member": "NH₂", "note": "[surface] + 3 NH₃ → [vacancy] + Al(NH₂)₃ + 3 HF. In r²SCAN+rVV10 the vacancy can heal by 0.7 eV.", "r²SCAN+rVV10": 8.75, "HSE06-D3(BJ)": 8.09, "rev-vdW-DF2": 7.71, "RPBE": 6.25, "ωB97M-V": 8.4}, {"member": "NMe₂", "note": "[surface] + 3 HNMe₂ → [vacancy] + Al(NMe₂)₃ + 3 HF. In r²SCAN+rVV10 the vacancy can heal by 0.7 eV.", "r²SCAN+rVV10": 8.87, "HSE06-D3(BJ)": 8.21, "rev-vdW-DF2": 7.78, "RPBE": 6.63, "ωB97M-V": 8.54}, {"member": "OH", "note": "[surface] + 3 H₂O → [vacancy] + Al(OH)₃ + 3 HF. In r²SCAN+rVV10 the vacancy can heal by 0.7 eV.", "r²SCAN+rVV10": 7.14, "HSE06-D3(BJ)": 6.61, "rev-vdW-DF2": 6.17, "RPBE": 4.71, "ωB97M-V": 6.86}, {"member": "OiPr", "note": "[surface] + 3 iPrOH → [vacancy] + Al(OiPr)₃ + 3 HF. In r²SCAN+rVV10 the vacancy can heal by 0.7 eV.", "r²SCAN+rVV10": 7.18, "HSE06-D3(BJ)": 6.62, "rev-vdW-DF2": 6.18, "RPBE": 4.99, "ωB97M-V": 6.88}, {"member": "SCH₃", "note": "[surface] + 3 CH₃SH → [vacancy] + Al(SCH₃)₃ + 3 HF. In r²SCAN+rVV10 the vacancy can heal by 0.7 eV.", "r²SCAN+rVV10": 7.96, "HSE06-D3(BJ)": 7.18, "rev-vdW-DF2": 6.97, "RPBE": 5.46, "ωB97M-V": 7.76}, {"member": "acac", "note": "[surface] + 3 Hacac → [vacancy] + Al(acac)₃ + 3 HF. In r²SCAN+rVV10 the vacancy can heal by 0.7 eV. Its own record lists a doubt.", "r²SCAN+rVV10": 4.48, "HSE06-D3(BJ)": 4.06, "rev-vdW-DF2": 3.86, "RPBE": 3.03, "ωB97M-V": 4.12}, {"member": "acnac", "note": "[surface] + 3 Hacnac → [vacancy] + Al(acnac)₃ + 3 HF. In r²SCAN+rVV10 the vacancy can heal by 0.7 eV.", "r²SCAN+rVV10": 5.27, "HSE06-D3(BJ)": 4.78, "rev-vdW-DF2": 4.56, "RPBE": 3.8, "ωB97M-V": 4.96}, {"member": "dmae", "note": "[surface] + 3 Hdmae → [vacancy] + Al(dmae)₃ + 3 HF. In r²SCAN+rVV10 the vacancy can heal by 0.7 eV. Its own record lists a doubt.", "r²SCAN+rVV10": 5.46, "HSE06-D3(BJ)": 5.03, "rev-vdW-DF2": 4.67, "RPBE": 4.19, "ωB97M-V": 5.16}, {"member": "hfac", "note": "[surface] + 3 Hhfac → [vacancy] + Al(hfac)₃ + 3 HF. In r²SCAN+rVV10 the vacancy can heal by 0.7 eV.", "r²SCAN+rVV10": 4.14, "HSE06-D3(BJ)": 3.77, "rev-vdW-DF2": 3.54, "RPBE": 2.78, "ωB97M-V": 3.88}, {"member": "tfac", "note": "[surface] + 3 Htfac → [vacancy] + Al(tfac)₃ + 3 HF. In r²SCAN+rVV10 the vacancy can heal by 0.7 eV.", "r²SCAN+rVV10": 4.34, "HSE06-D3(BJ)": 3.93, "rev-vdW-DF2": 3.73, "RPBE": 2.99, "ωB97M-V": 3.96}], "agreement": {"margin": 0.03, "all methods but RPBE": {"on_each_member's_sign": {"agree": 20, "disagree": 0}, "on_each_pair's_order": {"agree": 185, "disagree": 1, "too_close_to_tell": 4}}, "all methods": {"on_each_member's_sign": {"agree": 20, "disagree": 0}, "on_each_pair's_order": {"agree": 177, "disagree": 10, "too_close_to_tell": 3}}, "HSE06-D3(BJ) against r²SCAN+rVV10": {"on_each_member's_sign": {"agree": 20, "disagree": 0}, "on_each_pair's_order": {"agree": 185, "disagree": 0, "too_close_to_tell": 5}, "mean_difference": -0.611, "mean_absolute_difference_as_percent_of_the_mean_size": 8.7, "mean_absolute_difference_in_changes_between_members_as_percent_of_their_mean_size": 8.3}, "rev-vdW-DF2 against r²SCAN+rVV10": {"on_each_member's_sign": {"agree": 20, "disagree": 0}, "on_each_pair's_order": {"agree": 185, "disagree": 0, "too_close_to_tell": 5}, "mean_difference": -0.887, "mean_absolute_difference_as_percent_of_the_mean_size": 12.6, "mean_absolute_difference_in_changes_between_members_as_percent_of_their_mean_size": 8.7}, "ωB97M-V against r²SCAN+rVV10": {"on_each_member's_sign": {"agree": 20, "disagree": 0}, "on_each_pair's_order": {"agree": 185, "disagree": 0, "too_close_to_tell": 5}, "mean_difference": -0.299, "mean_absolute_difference_as_percent_of_the_mean_size": 4.3, "mean_absolute_difference_in_changes_between_members_as_percent_of_their_mean_size": 3.8}, "RPBE against r²SCAN+rVV10": {"on_each_member's_sign": {"agree": 20, "disagree": 0}, "on_each_pair's_order": {"agree": 178, "disagree": 7, "too_close_to_tell": 5}, "mean_difference": -2.12, "mean_absolute_difference_as_percent_of_the_mean_size": 30.2, "mean_absolute_difference_in_changes_between_members_as_percent_of_their_mean_size": 24.1}}}, {"quantity": "the energy of the whole removal from the bulk crystal, in eV", "methods_and_checks": ["A model of a step in thermal atomic layer etching. Materials and reagents are varied systematically, so this pair needn't be a known or workable etch. Each value is the energy of its equation's right side less the left, so a large positive one is a very unfavourable step. What isn't in square brackets is a gas. Each gas is the one written molecule, though some would condense or form dimers, as those of Al and Ga do strongly. Plane-wave PAW DFT, with no zero-point terms. Learned potentials proposed the structures, r²SCAN+rVV10 converged them, and any other method is a single point on those. RPBE has no dispersion term, so can put a state that dispersion binds, as it does a large adsorbed molecule, far too high. This sort missed our check against the temperatures at which chlorosilanes and TiCl₄ begin to etch fluoride powders, which tests only an order. Over 17 cases, the energy of an atom's whole removal from one flat face in r²SCAN+rVV10 put 28 of 38 like pairs (74%) in the measured order, where the mark was 75% and chance gives 50%. Those cases rest on seven slabs, and no other ligand or sort of surface was tested. With two or more ligands on the atom, one search alone can miss a far lower form. "], "members": [{"member": "Br", "note": "[Al's share of the crystal] + 3 HBr → AlBr₃ + 3 HF.", "r²SCAN+rVV10": 4.1, "HSE06-D3(BJ)": 3.52, "rev-vdW-DF2": 3.56, "RPBE": 2.4, "ωB97M-V": 3.91}, {"member": "CF₃COO", "note": "[Al's share of the crystal] + 3 CF₃COOH → Al(CF₃COO)₃ + 3 HF.", "r²SCAN+rVV10": 3.35, "HSE06-D3(BJ)": 3.1, "rev-vdW-DF2": 2.95, "RPBE": 2.29, "ωB97M-V": 3.21}, {"member": "CH₃", "note": "[Al's share of the crystal] + 3 CH₄ → Al(CH₃)₃ + 3 HF.", "r²SCAN+rVV10": 9.4, "HSE06-D3(BJ)": 8.71, "rev-vdW-DF2": 8.56, "RPBE": 7.42, "ωB97M-V": 9.04}, {"member": "CH₃COO", "note": "[Al's share of the crystal] + 3 CH₃COOH → Al(CH₃COO)₃ + 3 HF.", "r²SCAN+rVV10": 2.99, "HSE06-D3(BJ)": 2.73, "rev-vdW-DF2": 2.6, "RPBE": 1.98, "ωB97M-V": 2.83}, {"member": "Cl", "note": "[Al's share of the crystal] + 3 HCl → AlCl₃ + 3 HF.", "r²SCAN+rVV10": 4.1, "HSE06-D3(BJ)": 3.6, "rev-vdW-DF2": 3.55, "RPBE": 2.43, "ωB97M-V": 3.91}, {"member": "C₂H₅", "note": "[Al's share of the crystal] + 3 C₂H₆ → Al(C₂H₅)₃ + 3 HF.", "r²SCAN+rVV10": 9.7, "HSE06-D3(BJ)": 9.01, "rev-vdW-DF2": 8.82, "RPBE": 7.81, "ωB97M-V": 9.33}, {"member": "H", "note": "[Al's share of the crystal] + 3 H₂ → AlH₃ + 3 HF.", "r²SCAN+rVV10": 8.78, "HSE06-D3(BJ)": 7.95, "rev-vdW-DF2": 7.94, "RPBE": 6.61, "ωB97M-V": 8.31}, {"member": "HCOO", "note": "[Al's share of the crystal] + 3 HCOOH → Al(HCOO)₃ + 3 HF.", "r²SCAN+rVV10": 3.22, "HSE06-D3(BJ)": 2.98, "rev-vdW-DF2": 2.85, "RPBE": 2.19, "ωB97M-V": 3.07}, {"member": "I", "note": "[Al's share of the crystal] + 3 HI → AlI₃ + 3 HF. Its own record lists a doubt.", "r²SCAN+rVV10": 4.39, "HSE06-D3(BJ)": 3.7, "rev-vdW-DF2": 3.84, "RPBE": 2.64, "ωB97M-V": 4.22}, {"member": "Me₂amd", "note": "[Al's share of the crystal] + 3 H(Me₂amd) → Al(Me₂amd)₃ + 3 HF.", "r²SCAN+rVV10": 4.37, "HSE06-D3(BJ)": 3.87, "rev-vdW-DF2": 3.76, "RPBE": 3.36, "ωB97M-V": 4.2}, {"member": "NH₂", "note": "[Al's share of the crystal] + 3 NH₃ → Al(NH₂)₃ + 3 HF.", "r²SCAN+rVV10": 6.49, "HSE06-D3(BJ)": 6.0, "rev-vdW-DF2": 5.78, "RPBE": 4.82, "ωB97M-V": 6.19}, {"member": "NMe₂", "note": "[Al's share of the crystal] + 3 HNMe₂ → Al(NMe₂)₃ + 3 HF.", "r²SCAN+rVV10": 6.61, "HSE06-D3(BJ)": 6.12, "rev-vdW-DF2": 5.85, "RPBE": 5.2, "ωB97M-V": 6.34}, {"member": "OH", "note": "[Al's share of the crystal] + 3 H₂O → Al(OH)₃ + 3 HF.", "r²SCAN+rVV10": 4.88, "HSE06-D3(BJ)": 4.52, "rev-vdW-DF2": 4.24, "RPBE": 3.28, "ωB97M-V": 4.65}, {"member": "OiPr", "note": "[Al's share of the crystal] + 3 iPrOH → Al(OiPr)₃ + 3 HF.", "r²SCAN+rVV10": 4.92, "HSE06-D3(BJ)": 4.52, "rev-vdW-DF2": 4.25, "RPBE": 3.57, "ωB97M-V": 4.67}, {"member": "SCH₃", "note": "[Al's share of the crystal] + 3 CH₃SH → Al(SCH₃)₃ + 3 HF.", "r²SCAN+rVV10": 5.7, "HSE06-D3(BJ)": 5.09, "rev-vdW-DF2": 5.04, "RPBE": 4.04, "ωB97M-V": 5.55}, {"member": "acac", "note": "[Al's share of the crystal] + 3 Hacac → Al(acac)₃ + 3 HF. Its own record lists a doubt.", "r²SCAN+rVV10": 2.22, "HSE06-D3(BJ)": 1.96, "rev-vdW-DF2": 1.93, "ωB97M-V": 1.91}, {"member": "acnac", "note": "[Al's share of the crystal] + 3 Hacnac → Al(acnac)₃ + 3 HF.", "r²SCAN+rVV10": 3.0, "HSE06-D3(BJ)": 2.68, "rev-vdW-DF2": 2.64, "RPBE": 2.38, "ωB97M-V": 2.76}, {"member": "dmae", "note": "[Al's share of the crystal] + 3 Hdmae → Al(dmae)₃ + 3 HF. Its own record lists a doubt.", "r²SCAN+rVV10": 3.2, "HSE06-D3(BJ)": 2.94, "rev-vdW-DF2": 2.74, "RPBE": 2.77, "ωB97M-V": 2.95}, {"member": "hfac", "note": "[Al's share of the crystal] + 3 Hhfac → Al(hfac)₃ + 3 HF.", "HSE06-D3(BJ)": 1.67, "RPBE": 1.35, "ωB97M-V": 1.67}, {"member": "tfac", "note": "[Al's share of the crystal] + 3 Htfac → Al(tfac)₃ + 3 HF.", "r²SCAN+rVV10": 2.07, "HSE06-D3(BJ)": 1.84, "rev-vdW-DF2": 1.81, "RPBE": 1.56, "ωB97M-V": 1.76}]}]}